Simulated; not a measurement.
{"formula": "Ba6SeS5", "space_group": "C2/m", "property": "phonon spectrum", "method": {"name": "harmonic phonons by finite displacements in r²SCAN+rVV10", "program": "The DFT code for the forces and phonopy 4.13 for the interpolation, with our own scripts for the force constants and sums", "known_error": "In our tests of r²SCAN on insulators without moments, the highest optical frequency at Γ, without any longitudinal shift, was typically 1.3% from the measured one (91 crystals) and the entropy at 298 K 1.2% (62), with nine in ten within about 6 and 4%, but one soft polar mode was 30% too low."}, "notes": ["The force constants are from frozen waves at 6 distinct wavevectors, on a superlattice that is at least 15 Å across.", "The LO–TO splitting is from Born charges and ε∞ found by perturbation theory with r²SCAN.", "The optical frequencies at Γ are without the shift of the longitudinal modes.", "The sums over the modes are given whether or not the crystal survives to each temperature, and leave out anharmonicity and thermal expansion.", "An instability between the calculated wavevectors could be missed, as could a weak one to a uniform strain.", "The Debye temperature is that of a Debye spectrum with the same mean frequency, and can lie far from the usual one, which rests on the sound waves.", "The dispersion's lines are in the reciprocal axes of the conventional cell, and run from Γ up to the wave that doubles the primitive cell. A point with * is interpolated, which is least sure for the lowest branches, and can make a real mode imaginary. At ζ = 0 the longitudinal modes have their shift for that direction.", "Wavevectors q are in the reciprocal axes of the conventional cell. After ≡ comes the shortest equivalent one.", "The remaining notes are on the crystal's structure and ground state.", "The gap in r²SCAN+rVV10 is typically 20 to 30% too narrow, by our tests."], "structure": {"cell": {"a": 7.873, "b": 13.637, "c": 7.872, "beta": 109.48}, "sites": [["Ba", "4i", 0.2542, 0, 0.7465], ["Ba", "8j", 0.2465, 0.3306, 0.7478], ["Se", "2a", 0, 0, 0], ["S", "2d", 0, 0.5, 0.5], ["S", "4g", 0, 0.3332, 0], ["S", "4h", 0, 0.1658, 0.5]], "relaxed_in": "r²SCAN+rVV10", "starting_structure": "a calculated one from the Alexandria database"}, "values": {"has_imaginary_modes": false, "highest_frequency_cm-1": 250, "optical_frequencies_at_gamma_cm-1": [74, 74, 74, 77, 80, 82, 83, 84, 87, 89, 104, 109, 109, 110, 124, 125, 128, 134, 153, 153, 154, 163, 165, 168, 170, 171, 172, 176, 189, 193, 199, 201, 221], "highest_longitudinal_frequency_at_gamma_cm-1": 250, "frequencies_at_zone_boundary_cm-1": {"q = (1, 0, 0) ≡ (0, 1, 0)": [48, 49, 61, 61, 62, 63, 74, 76, 77, 82, 83, 87, 90, 93, 101, 106, 109, 124, 126, 133, 134, 155, 159, 160, 162, 163, 168, 168, 171, 172, 176, 194, 199, 220, 220, 239], "q = (1/2, 1/2, 0)": [50, 51, 60, 61, 68, 72, 75, 78, 80, 82, 82, 87, 92, 97, 106, 107, 109, 111, 126, 128, 132, 157, 158, 163, 165, 166, 166, 168, 170, 176, 192, 192, 201, 208, 220, 235], "q = (0, 0, 1/2)": [54, 54, 56, 56, 74, 76, 79, 81, 81, 84, 85, 87, 87, 89, 104, 109, 109, 109, 126, 128, 131, 156, 160, 161, 165, 167, 170, 170, 172, 173, 189, 193, 199, 201, 229, 245], "q = (1/2, 1/2, 1/2)": [54, 55, 60, 61, 62, 63, 68, 69, 73, 75, 76, 80, 97, 101, 104, 107, 111, 125, 127, 130, 134, 156, 157, 160, 162, 162, 163, 168, 170, 174, 176, 195, 210, 214, 221, 225], "q = (1, 0, 1/2) ≡ (0, 1, 1/2)": [58, 59, 60, 61, 67, 68, 68, 69, 71, 72, 82, 85, 102, 106, 106, 109, 110, 111, 127, 128, 131, 158, 159, 160, 163, 164, 166, 166, 167, 177, 192, 201, 204, 208, 217, 219]}, "dispersion_cm-1": {"(ζ, 0, 0)": {"ζ = 0": [0, 0, 0, 74, 74, 74, 77, 80, 82, 83, 85, 87, 89, 104, 109, 109, 110, 124, 128, 130, 134, 153, 153, 162, 165, 168, 170, 171, 172, 176, 189, 191, 199, 201, 221, 249], "ζ = 1/2*": [55, 55, 59, 60, 67, 69, 71, 77, 78, 83, 84, 85, 86, 104, 107, 109, 110, 110, 126, 128, 131, 156, 159, 161, 163, 166, 167, 167, 171, 175, 191, 194, 202, 211, 213, 238], "ζ = 1": [48, 49, 61, 61, 62, 63, 74, 76, 77, 82, 83, 87, 90, 93, 101, 106, 109, 124, 126, 133, 134, 155, 159, 160, 162, 163, 168, 168, 171, 172, 176, 194, 199, 220, 220, 239]}, "(0, ζ, 0)": {"ζ = 0": [0, 0, 0, 74, 74, 74, 77, 80, 82, 83, 84, 87, 89, 105, 109, 109, 110, 124, 125, 132, 134, 153, 154, 163, 165, 168, 170, 171, 172, 176, 186, 193, 199, 201, 221, 248], "ζ = 1/2*": [24, 36, 49, 67, 69, 73, 75, 78, 78, 81, 83, 85, 86, 95, 97, 115, 123, 124, 125, 128, 134, 154, 157, 161, 165, 169, 169, 171, 172, 173, 173, 187, 209, 211, 217, 245], "ζ = 1": [48, 49, 61, 61, 62, 63, 74, 76, 77, 82, 83, 87, 90, 93, 101, 106, 109, 124, 126, 133, 134, 155, 159, 160, 162, 163, 168, 168, 171, 172, 176, 194, 199, 220, 220, 239]}, "(0, 0, ζ)": {"ζ = 0": [0, 0, 0, 74, 74, 74, 77, 80, 83, 83, 84, 87, 89, 104, 109, 109, 110, 124, 128, 128, 134, 153, 153, 163, 165, 168, 170, 171, 172, 176, 189, 192, 199, 201, 218, 249], "ζ = 1/4*": [30, 31, 44, 70, 70, 75, 76, 78, 82, 84, 85, 86, 88, 107, 107, 109, 109, 118, 126, 127, 131, 155, 155, 163, 165, 168, 170, 171, 171, 175, 189, 193, 199, 201, 223, 247], "ζ = 1/2": [54, 54, 56, 56, 74, 76, 79, 81, 81, 84, 85, 87, 87, 89, 104, 109, 109, 109, 126, 128, 131, 156, 160, 161, 165, 167, 170, 170, 172, 173, 189, 193, 199, 201, 229, 245]}}, "density_of_states": {"bin_width_cm-1": 20, "percent_of_modes": [0, 1, 6, 20, 10, 11, 10, 6, 20, 5, 7, 3, 1]}, "mean_frequency_cm-1": 127, "mean_frequency_by_element_cm-1": {"Ba": 89, "Se": 116, "S": 175}, "debye_temperature_of_the_mean_frequency_K": 244, "widest_gap_cm-1": 19, "branch_groups": [{"branches": 21, "range_cm-1": [0, 134], "kinetic_energy_percent": {"Ba": 81, "Se": 14}}, {"branches": 15, "range_cm-1": [153, 250], "kinetic_energy_percent": {"S": 93}}], "zero_point_energy_meV_per_atom": 23.6, "vibrational_free_energy_meV_per_atom": {"50 K": 23, "100 K": 17, "200 K": -8, "298 K": -44, "600 K": -199, "1000 K": -465}, "vibrational_entropy_J_per_K_mol_atoms": {"50 K": 5.7, "100 K": 15.9, "200 K": 30.7, "298 K": 40.1, "600 K": 57.2, "1000 K": 69.9}, "isochoric_heat_capacity_J_per_K_mol_atoms": {"50 K": 10.5, "100 K": 18.7, "200 K": 23.1, "298 K": 24.1, "600 K": 24.7, "1000 K": 24.9}, "isochoric_specific_heat_at_298_K_J_per_g_K": 0.272, "mean_on_site_force_constant_N_per_m": {"Ba": 72, "Se": 67, "S": 60}, "rms_displacement_along_one_axis_at_298_K_Å": {"Ba": 0.101, "Se": 0.104, "S": 0.107}, "rms_displacement_along_one_axis_at_0_K_Å": {"Ba": 0.04, "Se": 0.046, "S": 0.057}, "rms_displacement_by_axis_at_298_K_Å": {"Ba": {"a": 0.101, "b": 0.101, "c": 0.101}, "Se": {"a": 0.104, "b": 0.104, "c": 0.104}, "S": {"a": 0.107, "b": 0.107, "c": 0.107}}}, "ground_state": {"method": "r²SCAN+rVV10", "program": "dft", "energy_above_hull_meV_per_atom": 3, "magnetic_order": "none"}, "notes_on_the_results": {"notes": ["The zone's boundary is listed only where a wave doubles the cell. The softest mode there has 76% of its kinetic energy on Ba and 15% on Se."]}, "run_times": {"this_property": ["r²SCAN+rVV10 single point (12 atoms, 4×4×4 k-mesh): 25 s on 4 vCPUs (AMD EPYC).", "r²SCAN+rVV10 single point, 98 runs: from 9 s (12 atoms, 4×4×4 k-mesh) to 50 s (24 atoms, 32 k-points) on 16 vCPUs, summing to 30 min.", "r²SCAN DFPT permittivity and Born charges with their ground state (12 atoms, 36 k-points, further k-points of its own for the field's response): 35 s on 16 vCPUs (AMD EPYC).", "phonopy, phonon spectrum and thermal properties from given force constants (12 atoms): 5 s on 4 vCPUs (Intel Xeon).", "phonopy, phonon density of states from given force constants (12 atoms): 2 s on 4 vCPUs (Intel Xeon).", "phonopy, phonon dispersion from given force constants (12 atoms): 1 s on 4 vCPUs (Intel Xeon).", "Together these used 8.2 vCPU-hours."]}}